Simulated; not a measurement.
{"conductor": "Os (hcp)", "space_group": "P6_3/mmc (194)", "shape": "a free-standing (0001) film", "atoms_in_the_bare_cut's_repeat": "Os5", "nominal_thickness_nm_at_r²SCAN's_lattice": 1.08, "series": ["The (0001) films of Os (hcp)", "Conductors' bare films of about 1.15 nm in thickness"], "about": "The ballistic conductance counts the channels that are open along the current, with the atoms at rest. It's the most that this perfect periodic structure could pass, with ideal contacts, and isn't a resistivity: a real line conducts far less once it's longer than a mean free path, and roughness can scatter its surface's states most.", "method": "Plane-wave PAW DFT in VASP, in r²SCAN, PBEsol, RPBE and PBEsol+SOC, at 450 eV, with the datasets Os, about 15 Å of vacuum and no dipole correction. The structure is r²SCAN's, and in PBEsol and RPBE it's scaled evenly to that method's own bulk volume, without being relaxed again. PBEsol+SOC adds spin–orbit coupling to PBEsol's converged potential, without further self-consistency. The self-consistent run, which gives the work function, has a Gaussian smearing of 0.06 eV, and k-points that span 60 Å or more. In its fixed potential we took the bands and their slopes at 1230 k-points in r²SCAN, on a mesh that is 3 times as fine near the Fermi level. Our own script then continued each level linearly across its cell of that mesh, found the chemical potential at 300 K, and averaged the number of open channels over the electrons' energies. The bulk's values are calculated likewise, along the same direction. The nominal thickness is that of a layer that holds the conductor's atoms at the bulk's mean volume for an atom. The excess energy is at 0 K, over as much of the bulk crystal as its atoms make. 1 fΩ m² is 10⁻¹⁵ Ω m², and one quantum is 77.5 µS.", "structure_found_by": "It's a flat cut through the crystal. It keeps r²SCAN's bulk lattice along its plane, in the shortest repeat. PBEsol relaxed all its atoms, both as cut and from a shaken start with no symmetry. The shaken one ended no lower, to within 4 meV, so r²SCAN then relaxed the other. Longer repeats and other packings weren't searched, so it needn't be the lowest form, and a real film might reconstruct or break up. r²SCAN's relaxation has 0.1 eV of smearing, and k-points that span 40 Å or more. With those it also tried a start with parallel moments and one with mixed signs. No moment of 0.1 μB stayed that lowers the cell by 3 meV, so the final runs start with no spin.", "tests": "Our sums gave free electrons' exact conductance within 1% in one, two and three dimensions, but they can miscount at a node or a small gap, usually upwards, unless the mesh there is very fine. Several metals' bulk conductances are within about 1% of those that a second code, our DFT code, gave by another method, and CoSi's and CuAl2's within 3%. A finer mesh moved most tested bulks' by at most about 1%. In seven films, of Cu, Ru, Mo, NiAl, MoP, CoSi and NbAs, a cutoff of 600 eV, 5 Å more vacuum, denser k-points or a finer mesh for the bands moved r²SCAN's conductance by at most 1.1%, its excess energy by 0.4% and its work function by 0.03 eV (0.7%). ", "lab_check": "The conductance hasn't been checked against measurements. The work functions missed our check, on 24 clean faces of ten elements, in films of 1.5 nm or more, against Derry, Kern and Worth's recommended values (as arXiv:1902.07811 quotes them). On average r²SCAN's were 0.28 eV (5.9%) off, PBEsol's 0.20 eV (4.2%) and RPBE's 0.41 eV (8.7%), mostly too low, where our mark was 5%. Their changes between faces were 38 to 43% off, against a mark of 35%, though about 89% had the right sign.", "results": {"r²SCAN": {"ballistic_conductance_along": {"[11-20]": {"in_quanta_of_2e2_over_h_per_nm_of_width": 21.9, "per_area_of_the_cross_section_per_fOhm_m2": 1.57, "the_bulk's_per_fOhm_m2": 1.17, "over_the_bulk's": 1.34, "quanta_with_the_chemical_potential_shifted_by_eV": {"-0.2": 19.5, "-0.1": 20.4, "+0.1": 22.2, "+0.2": 22.0}, "conductivity_over_the_bulk's_if_all_states_had_one_lifetime": 1.07}, "[1-100]": {"in_quanta_of_2e2_over_h_per_nm_of_width": 21.7, "per_area_of_the_cross_section_per_fOhm_m2": 1.56, "the_bulk's_per_fOhm_m2": 1.12, "over_the_bulk's": 1.39, "quanta_with_the_chemical_potential_shifted_by_eV": {"-0.2": 19.4, "-0.1": 20.2, "+0.1": 21.9, "+0.2": 21.6}, "conductivity_over_the_bulk's_if_all_states_had_one_lifetime": 1.07}}, "density_of_states_at_the_chemical_potential_per_eV_and_atom_of_the_conductor": 1.09, "the_bulk's_density_of_states": 0.577, "work_function_eV": 5.3, "excess_energy_eV_per_atom": 0.526, "excess_energy_per_nominal_surface_J_m2": 3.24}, "PBEsol": {"lengths_scaled_by": 0.9967, "ballistic_conductance_along": {"[11-20]": {"in_quanta_of_2e2_over_h_per_nm_of_width": 22.1, "per_area_of_the_cross_section_per_fOhm_m2": 1.59, "the_bulk's_per_fOhm_m2": 1.19, "over_the_bulk's": 1.34, "quanta_with_the_chemical_potential_shifted_by_eV": {"-0.2": 19.9, "-0.1": 20.6, "+0.1": 22.5, "+0.2": 22.4}, "conductivity_over_the_bulk's_if_all_states_had_one_lifetime": 1.08}, "[1-100]": {"in_quanta_of_2e2_over_h_per_nm_of_width": 22.0, "per_area_of_the_cross_section_per_fOhm_m2": 1.58, "the_bulk's_per_fOhm_m2": 1.14, "over_the_bulk's": 1.39, "quanta_with_the_chemical_potential_shifted_by_eV": {"-0.2": 19.7, "-0.1": 20.4, "+0.1": 22.2, "+0.2": 22.0}, "conductivity_over_the_bulk's_if_all_states_had_one_lifetime": 1.08}}, "density_of_states_at_the_chemical_potential_per_eV_and_atom_of_the_conductor": 1.13, "the_bulk's_density_of_states": 0.59, "work_function_eV": 5.39, "excess_energy_eV_per_atom": 0.553, "excess_energy_per_nominal_surface_J_m2": 3.43}, "RPBE": {"lengths_scaled_by": 1.0085, "ballistic_conductance_along": {"[11-20]": {"in_quanta_of_2e2_over_h_per_nm_of_width": 21.9, "per_area_of_the_cross_section_per_fOhm_m2": 1.56, "the_bulk's_per_fOhm_m2": 1.17, "over_the_bulk's": 1.33, "quanta_with_the_chemical_potential_shifted_by_eV": {"-0.2": 19.6, "-0.1": 20.3, "+0.1": 22.3, "+0.2": 22.1}, "conductivity_over_the_bulk's_if_all_states_had_one_lifetime": 1.07}, "[1-100]": {"in_quanta_of_2e2_over_h_per_nm_of_width": 21.7, "per_area_of_the_cross_section_per_fOhm_m2": 1.54, "the_bulk's_per_fOhm_m2": 1.12, "over_the_bulk's": 1.38, "quanta_with_the_chemical_potential_shifted_by_eV": {"-0.2": 19.4, "-0.1": 20.1, "+0.1": 22.0, "+0.2": 21.7}, "conductivity_over_the_bulk's_if_all_states_had_one_lifetime": 1.07}}, "density_of_states_at_the_chemical_potential_per_eV_and_atom_of_the_conductor": 1.18, "the_bulk's_density_of_states": 0.629, "work_function_eV": 5.1, "excess_energy_eV_per_atom": 0.464, "excess_energy_per_nominal_surface_J_m2": 2.81}, "PBEsol+SOC": {"lengths_scaled_by": 0.9967, "ballistic_conductance_along": {"[11-20]": {"in_quanta_of_2e2_over_h_per_nm_of_width": 20.9, "per_area_of_the_cross_section_per_fOhm_m2": 1.51, "the_bulk's_per_fOhm_m2": 1.13, "over_the_bulk's": 1.33, "quanta_with_the_chemical_potential_shifted_by_eV": {"-0.2": 18.4, "-0.1": 19.4, "+0.1": 21.6, "+0.2": 21.5}, "conductivity_over_the_bulk's_if_all_states_had_one_lifetime": 1.05}, "[1-100]": {"in_quanta_of_2e2_over_h_per_nm_of_width": 20.9, "per_area_of_the_cross_section_per_fOhm_m2": 1.51, "the_bulk's_per_fOhm_m2": 1.09, "over_the_bulk's": 1.38, "quanta_with_the_chemical_potential_shifted_by_eV": {"-0.2": 18.7, "-0.1": 19.6, "+0.1": 21.4, "+0.2": 21.2}, "conductivity_over_the_bulk's_if_all_states_had_one_lifetime": 1.05}}, "density_of_states_at_the_chemical_potential_per_eV_and_atom_of_the_conductor": 1.16, "the_bulk's_density_of_states": 0.603}}, "agreement_on_the_conductance_per_area": {"[11-20]": {"range_across_methods_as_percent_of_their_mean": 6, "it_is": "above the bulk's in every method"}, "[1-100]": {"range_across_methods_as_percent_of_their_mean": 5, "it_is": "above the bulk's in every method"}}, "inside_the_film": {"about": "In r²SCAN. The shares of the conductance along [11-20] weigh each state by its projections on the atoms' spheres, which favour d orbitals.", "layers": 5, "spacings_of_the_top_layers_in_the_bulk_and_here_A": [[2.16, 2.076], [2.16, 2.178], [2.16, 2.178]], "percent_of_the_conductance_by_layer_from_the_top": [["Os", 25.1], ["Os", 16.5], ["Os", 16.7], ["Os", 16.6], ["Os", 25.1]]}, "structure_in_r²SCAN": {"repeat_A": [[2.7405, 0.0, 0.0], [1.3703, 2.3734, 0.0]], "currents'_directions": {"[11-20]": [1.0, 0.0, 0.0], "[1-100]": [0.0, -1.0, 0.0]}, "atoms_A": [["Os", 1.37, 0.791, 7.546], ["Os", 2.741, 1.582, 9.622], ["Os", 1.37, 0.791, 11.8], ["Os", 2.741, 1.582, 13.978], ["Os", 1.37, 0.791, 16.054]]}, "run_times": ["r²SCAN relaxation of a bulk crystal, in VASP, 2 runs (2 atoms): 18 to 80 s each on 16 vCPUs (AMD EPYC, Intel Xeon).", "r²SCAN bands of a bulk crystal, in VASP (2 atoms): 145 s on 16 vCPUs (AMD EPYC).", "PBEsol relaxation of a bulk crystal, in VASP, 2 runs (2 atoms): 9 to 31 s each on 16 vCPUs (AMD EPYC, Intel Xeon).", "PBEsol bands of a bulk crystal, in VASP (2 atoms): 44 s on 16 vCPUs (Intel Xeon).", "RPBE relaxation of a bulk crystal, in VASP, 2 runs (2 atoms): 13 to 30 s each on 16 vCPUs (AMD EPYC, Intel Xeon).", "RPBE bands of a bulk crystal, in VASP (2 atoms): 77 s on 16 vCPUs (AMD EPYC).", "PBEsol bands with spin–orbit coupling of a bulk crystal, in VASP (2 atoms): 180 s on 16 vCPUs (Intel Xeon).", "PBEsol relaxation of a film, in VASP, 2 runs (5 atoms): 41 to 103 s each on 16 vCPUs (AMD EPYC, Intel Xeon).", "r²SCAN relaxation of a film, in VASP (5 atoms): 112 s on 16 vCPUs (AMD EPYC).", "r²SCAN single point of a film, in VASP, 2 runs (5 atoms): 216 to 309 s each on 16 vCPUs (Intel Xeon).", "r²SCAN bands of a film, in VASP (5 atoms): 1,049 s on 16 vCPUs (AMD EPYC).", "r²SCAN single point of a bulk crystal, in VASP (2 atoms): 44 s on 16 vCPUs (Intel Xeon).", "PBEsol bands of a film, in VASP (5 atoms): 413 s on 16 vCPUs (AMD EPYC).", "PBEsol single point of a bulk crystal, in VASP (2 atoms): 14 s on 16 vCPUs (Intel Xeon).", "RPBE bands of a film, in VASP (5 atoms): 708 s on 16 vCPUs (AMD EPYC).", "RPBE single point of a bulk crystal, in VASP (2 atoms): 15 s on 16 vCPUs (AMD EPYC).", "PBEsol bands with spin–orbit coupling of a film, in VASP (5 atoms): 2,361 s on 16 vCPUs (AMD EPYC)."]}